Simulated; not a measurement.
{"formula": "Ti5Fe4In", "space_group": "P4/mmm", "property": "relaxed structure and formation energy", "method": {"name": "r²SCAN", "program": "dft", "known_error": "On magnetic metals in our tests, it missed measured formation enthalpies by 0.08 eV per atom and volumes by 2% on average. Its competing phases and elements may have used any of our builds. Put on one zero, their energies agreed within 0.13 meV per atom in nine of ten, but about one magnetic run in fifty ended in another state."}, "notes": ["A learned potential took the relaxation's first steps, and DFT finished it. No distortion of lower symmetry was looked for, except any that an order of spins or orbitals brings, so the crystal may be unstable against one.", "The hull is built from a list of measured and predicted phases of these elements, in the same method. Most of those were relaxed by a learned potential and then loosely by DFT, which in a few left the potential's cell as it was.", "In our tests the cohesive energies of 22 transition metals missed by 0.4 eV per atom on average, and a compound carries its elements' errors in proportion.", "The states at the Fermi level are averaged over about 0.1 eV.", "A label such as Ti1 counts that element's sites, in the structure's order.", "Our list of phases has no other structure of this formula, so none was compared.", "r²SCAN puts the magnetic metals Cr, Fe and Co too low in energy beside many of their compounds, so one that has been made can seem unstable, most of all where that element is among its competing phases. In our tests, the formation energies of CoSb, Co₂P, Zr₂Co, HfCo₂, FeGe, FeSi and Cr₃Si lay about 0.1 to 0.2 eV per atom above measured ones, but those of Pt's alloys with Cr or Fe (CrPt₃, FePt, FePt₃ and Fe₃Pt) lay about as far below.", "r²SCAN can give a metal moments that are too large, or that the real one lacks, and can choose the wrong order."], "caution": "Some of these results are doubtful; see the notes after them.", "structure": {"cell": {"a": 3.024, "c": 16.097}, "sites": [["Ti", "1a", 0, 0, 0], ["Ti", "2g", 0, 0, 0.1852], ["Ti", "2g", 0, 0, 0.3673], ["Fe", "2h", 0.5, 0.5, 0.0929], ["Fe", "2h", 0.5, 0.5, 0.281], ["In", "1d", 0.5, 0.5, 0.5]], "relaxed_in": "r²SCAN", "before_relaxation": {"source": "a calculated one from the Alexandria database", "space_group": "P4/mmm", "cell": {"a": 2.925, "c": 16.638}, "sites": [["Ti", "1a", 0, 0, 0], ["Ti", "2g", 0, 0, 0.1796], ["Ti", "2g", 0, 0, 0.3604], ["Fe", "2h", 0.5, 0.5, 0.0893], ["Fe", "2h", 0.5, 0.5, 0.2687], ["In", "1d", 0.5, 0.5, 0.5]]}}, "values": {"formation_energy_eV_per_atom": -0.207, "energy_above_hull_meV_per_atom": 29, "cohesive_energy_eV_per_atom": 4.65, "band_gap_eV": 0.0, "states_at_fermi_level_per_eV_per_atom": 0.71, "unenhanced_sommerfeld_coefficient_mJ_per_K2_per_mol_of_atoms": 1.67, "density_g_per_cm3": 6.52, "volume_Å3_per_atom": 14.72, "magnetic_order": "ferrimagnetic", "kind_of_order_is_decided_in_this_method": false, "net_moment_μB_per_formula_unit": 1.7, "dimensions_of_bonding": 3, "is_polar": false, "nearest_neighbours_Å": {"Ti–Fe": 2.55, "Ti–In": 3.02}, "neighbours": {"Ti1": "8 Fe at 2.61 Å and 6 Ti (2 at 2.98 and 4 at 3.02 Å)", "Ti2": "8 Fe (4 at 2.60 and 4 at 2.64 Å) and 6 Ti (1 at 2.93, 1 at 2.98 and 4 at 3.02 Å)", "Ti3": "4 Fe at 2.55 Å, 5 Ti (1 at 2.93 and 4 at 3.02 Å) and 4 In at 3.02 Å", "Fe1": "8 Ti (4 at 2.60 and 4 at 2.61 Å) and 6 Fe (1 at 2.99, 4 at 3.02 and 1 at 3.03 Å)", "Fe2": "8 Ti (4 at 2.55 and 4 at 2.64 Å) and 5 Fe (4 at 3.02 and 1 at 3.03 Å)", "In": "8 Ti at 3.02 Å and 4 In at 3.02 Å [cuboctahedron]"}, "shortest_distances_of_other_pairs_Å": {"Fe–In": 3.53}, "lowest_mixture_of_other_formulas": [{"formula": "TiFe", "space_group": "Pm-3m", "share_of_atoms": 0.8, "formation_energy_eV_per_atom": -0.228, "structure_is_from": "the Materials Project"}, {"formula": "TiIn", "space_group": "P4/mmm", "share_of_atoms": 0.2, "formation_energy_eV_per_atom": -0.263, "structure_is_from": "the Materials Project"}], "energy_above_that_mixture_meV_per_atom": 29}, "notes_on_the_results": {"notes": ["The formation energy is relative to ω-Ti (lower in r²SCAN than its usual form), ferromagnetic bcc Fe and tetragonal In.", "The magnetic order is undecided, since the lowest states are too close to rank with confidence."]}, "run_times": {"relaxation_and_ground_state": ["The learned potential PET-OMat, first guess at the structure, which DFT may not use (10 atoms): 9 s on 4 vCPUs (AMD EPYC).", "r²SCAN single point, 3 runs (10 atoms, spin-polarised): from 56 s (324 k-points, light settings) to 2.9 min (64 k-points) on 4 vCPUs (AMD EPYC), summing to 5.1 min.", "r²SCAN relaxation, 3 runs (10 atoms): from 11 s (288 k-points, 7 steps) to 30 s (576 k-points, spin-polarised, 6 steps) on 16 vCPUs (AMD EPYC), summing to 67 s.", "r²SCAN single point, 65 runs (10 atoms): from 12 s (324 k-points, light settings) to 2.7 min (324 k-points, spin-polarised, light settings) on 4 vCPUs (AMD EPYC), summing to 54 min.", "r²SCAN single point, 16 runs (20 atoms, spin-polarised): from 9 s to 41 s (both of those: 162 k-points, light settings) on 16 vCPUs (AMD EPYC), summing to 5.4 min.", "r²SCAN relaxation, 2 runs (20 atoms, 144 k-points, spin-polarised, 6 steps): 2.9 to 3.4 min each on 16 vCPUs (AMD EPYC).", "r²SCAN single point with band energies (10 atoms, 576 k-points, bands at 162 k-points, spin-polarised): 16 s on 16 vCPUs (AMD EPYC).", "Together these used 7.4 vCPU-hours."]}}